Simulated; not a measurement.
{"formula": "Ba2Mg12Sn7", "space_group": "P-3", "property": "elastic stiffness", "method": {"name": "r²SCAN, from the stresses under strains of about 1% with the atoms relaxed, at 0 K", "program": "dft", "known_error": "In our tests of r²SCAN on semiconductors and insulators without moments, the bulk modulus was typically 6% from the measured one (167 crystals), and the shear modulus 4%, mostly too high (57). The strained cells have tetrahedra with Blöchl's correction."}, "notes": ["The constants are the independent ones, in Voigt's notation, with x along a and y in the plane of a and b.", "The first three moduli are a polycrystal's, as Hill's means of Reuss's and Voigt's bounds, and they give the sound speeds and the Debye temperature. The hydrostatic bulk modulus is a single crystal's, in the limit of zero pressure. The minimum conductivity is Cahill's estimate of what vibrations alone would carry in the same solid fully disordered, at high temperature, and isn't the crystal's.", "An elastically stable crystal can still have unstable vibrations.", "The values leave out spin–orbit coupling.", "The remaining notes are on the crystal's structure and ground state.", "With spin–orbit coupling a gap in r²SCAN is usually too narrow, so it needn't be nearer the real one than the gap without."], "caution": "The crystal's structure or ground state is in some doubt; see the notes after the results.", "structure": {"cell": {"a": 11.712, "c": 4.684}, "sites": [["Ba", "2d", "1/3", "2/3", 0.2422], ["Mg", "6g", 0.0508, 0.4279, 0.7499], ["Mg", "6g", 0.1137, 0.2581, 0.2409], ["Sn", "1a", 0, 0, 0], ["Sn", "6g", 0.1157, 0.7039, 0.7438]], "relaxed_in": "r²SCAN", "starting_structure": "a calculated one from the Alexandria database"}, "values": {"bulk_modulus_GPa": 43.2, "shear_modulus_GPa": 32.3, "young_modulus_GPa": 77.5, "poisson_ratio": 0.2, "elastically_stable": true, "elastic_constants_GPa": {"C11": 91.5, "C12": 24.4, "C13": 17.1, "C33": 88.8, "C44": 28.9, "C14": -1.0, "C15": 2.0}, "density_g_per_cm3": 4.17, "hydrostatic_bulk_modulus_GPa": 43.1, "bulk_modulus_bounds_GPa": [43.1, 43.2], "shear_modulus_bounds_GPa": [32.0, 32.5], "universal_anisotropy_index": 0.07, "bulk_over_shear_modulus": 1.34, "young_moduli_along_x_y_z_GPa": [82.9, 82.9, 83.8], "linear_compressibilities_along_x_y_z_per_TPa": [7.39, 7.39, 8.42], "longitudinal_sound_speed_km_per_s": 4.55, "transverse_sound_speed_km_per_s": 2.78, "mean_sound_speed_km_per_s": 3.07, "debye_temperature_K": 307, "minimum_lattice_thermal_conductivity_W_per_m_K": 0.63}, "ground_state": {"method": "r²SCAN", "program": "dft", "energy_above_hull_meV_per_atom": 0, "magnetic_order": "none"}, "notes_on_the_results": {"notes": ["The remaining notes are on the crystal's structure and ground state.", "In r²SCAN, a gap as narrow as this crystal's is often half the real one, or less.", "Spin–orbit coupling takes the ground state's density of states at the Fermi level from 0.00 to 0.03 per eV per atom."]}, "run_times": {"this_property": ["r²SCAN relaxation in a fixed cell for the elastic constants, 4 runs (21 atoms, 540 k-points): from 2.2 min (4 steps) to 2.5 min (3 steps) on 16 vCPUs (Intel Xeon), summing to 9.4 min."]}}